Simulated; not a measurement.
{"formula": "RbUBr4", "space_group": "C2/c", "property": "magnetic ground state among collinear orders", "method": {"name": "r²SCAN+U (U = 1 eV on uranium)", "program": "dft", "known_error": "On oxides and halides of Ce and uranium we have tested it on only two measured magnets, which are too few to give its error."}, "notes": ["The moments are spins alone, and a site's is that within a sphere whose radius is about 0.4 of its atom's shortest bond.", "The values with spin–orbit coupling rest on a further run, with no atom moved and the spins started along c. All the others leave it out. A small change in an actinide's spin doesn't show that the coupling matters little.", "The moments on uranium are the spins alone, without the orbital moment, which opposes the spin and is usually as large or larger. The real moments on uranium, and their order, may be quite different, or they may vanish.", "The ground state's two gaps alone don't show whether spin–orbit coupling has inverted the bands.", "In our tests on UO₂, CeO₂ and CeF₃, the gap in r²SCAN+U was about 1 to 3 eV too narrow (against the measured gaps in Chen and Kaltsoyannis, J. Phys. Chem. C 126, 11426, 2022; Lukens et al., Chemical Science, 2023; and Itoh et al., Journal of Luminescence, 2009)."], "caution": "Some of these results are doubtful; see the notes after them.", "structure": {"cell": {"a": 8.743, "b": 14.674, "c": 7.111, "beta": 103.76}, "sites": [["Rb", "4e", 0, 0.1413, 0.25], ["U", "4e", 0, 0.4987, 0.25], ["Br", "8f", 0.0927, 0.3415, 0.5299], ["Br", "8f", 0.2236, 0.0556, 0.9216]], "relaxed_in": "r²SCAN+U (U = 1 eV on uranium)", "starting_structure": "a calculated one from the Alexandria database"}, "values": {"magnetic_order": "ferromagnetic", "kind_of_order_is_decided_in_this_method": false, "net_moment_μB_per_formula_unit": 3.0, "magnetisation_T": 0.16, "site_moments_μB": {"U": 2.71}, "with_spin_orbit": {"sizes_of_spin_moments_μB": {"U": 2.6}, "net_spin_moment_μB_per_formula_unit": 2.91}, "without_it_on_the_same_k_points": {"sizes_of_spin_moments_μB": {"U": 2.71}, "net_spin_moment_μB_per_formula_unit": 3.0}}, "ground_state": {"method": "r²SCAN+U", "program": "dft", "energy_above_hull_meV_per_atom": 71}, "notes_on_the_results": {"notes": ["By their coarse meshes of k-points, the list's energies can be several meV off.", "The magnetic order is undecided, since the lowest states are too close to rank with confidence. One of them has opposed spins and no net moment, and the values are for another.", "This is the lowest state found from ten collinear starts. The list's distances and energies, per U, are from rougher runs with fewer k-points, on the structure relaxed from parallel spins. With the two compared states relaxed and with the full k-points, the best other state lies 0.1 meV per U higher. The list leaves out further states, from +68 up.", "The electrons with a U may settle in several states, and this is the lowest that a search found in this cell."]}}